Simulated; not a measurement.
{"formula": "PtCu8Au2", "space_group": "Immm", "property": "Mössbauer parameters", "of": {"nucleus": "197Au"}, "method": {"name": "r²SCAN", "program": "dft", "known_error": "Those of linear gold(I) were 11 to 38% too small, and those of square-planar gold(III) up to 1.9 mm/s off, most of all where the measured one is near zero."}, "notes": ["Spin–orbit coupling is left out, which can move the gradients at and beside Pt and Au. In our tests it moved some heavy elements' by next to nothing, and Bi's in Bi₂Se₃ by over half.", "Where the asymmetry is near 1, the signs and Vzz's axis say little.", "The line was fitted to shifts from −1.47 to +2.45 mm/s, so one outside that range may be further off."], "values": {"sites": {"Au": {"isomer_shift_mm_per_s": null, "quadrupole_splitting_mm_per_s": 1.17, "Vzz_1e21_V_per_m2": 9.78, "asymmetry": 0.91, "Vzz_axis": "along a"}}}, "structure": {"cell": {"a": 3.65, "b": 7.75, "c": 10.548}, "sites": [["Pt", "2a", 0, 0, 0], ["Cu", "4h", 0, 0.2678, 0.5], ["Cu", "4j", 0.5, 0, 0.1749], ["Cu", "8l", 0, 0.2447, 0.1686], ["Au", "4i", 0, 0, 0.3575]], "relaxed_in": "r²SCAN", "starting_structure": "a calculated one from the Alexandria database"}, "ground_state": {"method": "r²SCAN", "program": "dft", "energy_above_hull_meV_per_atom": 82, "magnetic_order": "none"}, "notes_on_the_results": {"notes": ["The parameters are for atoms at rest. Velocities are for the γ ray of 77.3 keV. The splitting has the sign of eQVzz, for the ground level's tabulated quadrupole moment Q of +547 mb (Stone, IAEA, INDC(NDS)-0833, 2021).", "At Au the isomer shift comes out as +2.64 mm/s.", "By Löwdin's projections in the DFT code, Au's d orbitals hold 9.76 electrons, and dxy + dx²−y² − (dxz + dyz)/2 − dz² is −0.02, with z along the axis of Vzz. These counts move charge from anions to cations, so they compare only between sites with like neighbours, and to about 0.03 electron. A positive imbalance makes Vzz more positive, but uneven p orbitals, which aren't counted, often outweigh it.", "The isomer shift is against a source in Pt, from the density at the nucleus by a straight line that is fitted to the measured shifts of 12 sites. It misses those by nearly a fifth of their range, so the shift isn't given as a value."]}, "run_times": {"this_property": ["r²SCAN single point with electric field gradients (11 atoms, 1,296 k-points): 99 s on 4 vCPUs (Intel Xeon).", "r²SCAN single point with electric field gradients on a coarser k-mesh as a check (11 atoms, 675 k-points): 77 s on 4 vCPUs (Intel Xeon).", "r²SCAN single point (11 atoms, 675 k-points): 63 s on 4 vCPUs (Intel Xeon).", "Together these used 16 vCPU-minutes."]}}